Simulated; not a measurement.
{"formula": "CsCuO2", "space_group": "Cmcm", "property": "spin–orbit splittings at the band edges", "method": {"name": "r²SCAN with spin–orbit coupling", "program": "dft", "known_error": "In our tests on 11 semiconductors with no atom heavier than tellurium, r²SCAN's split-off energies were typically 5% under the measured ones (in Carrier and Wei, arXiv:cond-mat/0403409), while its gaps are usually too narrow, and its spin splittings have had only one test against measurement (Sakano et al., arXiv:1205.3005)."}, "notes": ["The bands, and so the gap, were made self-consistent with spin–orbit coupling, with no atom moved.", "The crystal has an inversion, which with time reversal keeps every level twofold, so no band's spins are split.", "Coordinates of k are in the reciprocal axes of the conventional cell.", "The remaining notes are on the crystal's structure and ground state.", "In our tests on oxides and fluorides of Cu or Ag that is beyond divalent, the gap in r²SCAN was typically 45 to 65% narrower than HSE06's, which may itself be too wide."], "structure": {"cell": {"a": 5.32, "b": 12.168, "c": 5.418}, "sites": [["Cs", "4c", 0, 0.1847, 0.25], ["Cu", "4c", 0, 0.4983, 0.25], ["O", "8f", 0, 0.4002, -0.0032]], "relaxed_in": "r²SCAN", "starting_structure": "a measured one from the Crystallography Open Database"}, "values": {"r²SCAN_gap_without_the_coupling_eV": 1.35, "r²SCAN_gap_with_the_coupling_eV": 1.35, "valence_top_at": "near k = (0.46, 0.04, 0)", "conduction_bottom_at": "near k = (0, 0, 0.46)", "valence_spin_splitting_meV": 0, "valence_spin_splitting_coefficient_α_eV_Å": 0, "conduction_spin_splitting_meV": 0, "conduction_spin_splitting_coefficient_α_eV_Å": 0}, "ground_state": {"method": "r²SCAN", "program": "dft", "energy_above_hull_meV_per_atom": 0, "magnetic_order": "none"}, "notes_on_the_results": {"notes": ["Without the coupling, neither edge is a threefold level that lies clear of the other bands, so no split-off energy is given."]}, "run_times": {"this_property": ["r²SCAN+SOC single point with band energies (8 atoms, 75 k-points, with a search for the band edges over many further k-points): 8 s on 16 vCPUs (AMD EPYC)."]}}